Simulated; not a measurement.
{"formula": "Cs2CuCl4", "space_group": "Pnma", "property": "the thermal expansion, the Grüneisen parameter, and the volume and bulk modulus when warm", "method": {"name": "quasi-harmonic phonons, starting from the crystal as relaxed in r²SCAN+rVV10", "program": "The DFT code; the learned potential PET-OMat", "settings": {"functional": "r2SCAN", "axes": false}, "run_in": "r²SCAN+rVV10", "by_quantity": ["bulk modulus: r²SCAN+rVV10, Reuss's bound at 300 K", "Grüneisen parameter: r²SCAN+rVV10, quasi-harmonic to first order, at 300 K", "heat capacity: r²SCAN+rVV10, quasi-harmonic to first order, at constant pressure, with the electrons' part, if any, at 300 K", "linear thermal expansion: r²SCAN+rVV10, quasi-harmonic to first order, at 300 K; a mean over directions"], "in_general": "Phonons at a few wavevectors are calculated with the crystal pulled and pushed, after relaxing it in the chosen functional. Grüneisen's relation gives the expansion, at the volume of 0 K. Further anharmonicity and magnetic disorder are left out. For 50 simple crystals at 300 K, PBEsol and r²SCAN were typically 5–10% off measurement, and one time in ten a quarter off (Adachi, 2009; Corruccini and Gniewek, 1961; others). The DFT code gives the forces and stresses. Our own scripts take the compliance and the phonons by finite differences, and sum over the modes. Learned potentials, on structures that they relaxed, usually guide the choice of wavevectors and swelling.", "caveats": ["Here the full approximation takes each frequency as a straight line in the strain. In our test on seven cubic crystals, a fifth to a third of its rise over the first-order value came from that simplification.", "This first-order formula was chosen here over the full quasi-harmonic one because it matched measured expansions better, and this crystal may have been among those compared."]}, "caution": "Some of these results are doubtful; see the notes after them.", "values": {"mean_linear_thermal_expansion_at_300_K_by_r²SCAN+rVV10_in_10⁻⁶/K": 41.8, "mean_linear_thermal_expansion_from_300_to_1000_K_by_r²SCAN+rVV10_in_10⁻⁶/K": null, "mean_Grüneisen_parameter_at_300_K_by_r²SCAN+rVV10": 1.62, "thermal_pressure_coefficient_at_300_K_by_r²SCAN+rVV10_in_MPa/K": 2.02, "Reuss_bulk_modulus_at_300_K_by_r²SCAN+rVV10_in_GPa": "13.5 (and 16.8 at 0 K without vibrations)", "heat_capacity_at_constant_pressure_at_300_K_by_r²SCAN+rVV10_in_J/(K·mol_of_atoms)": 25.4, "volume_at_300_K_with_vibrations_by_r²SCAN+rVV10_in_Å³_per_atom": "32.82 (and 31.57 without them)", "mean_linear_thermal_expansion_at_300_K_in_the_full_quasi-harmonic_approximation_by_r²SCAN+rVV10_in_10⁻⁶/K": null, "share_of_the_positive_part_of_the_expansion_at_300_K_that_modes_with_a_negative_Grüneisen_parameter_cancel_by_r²SCAN+rVV10_in_%": 0}, "structure": {"cell": {"a": 9.673, "b": 7.49, "c": 12.2}, "sites": [["Cs", "4c", 0.0091, 0.25, 0.1702], ["Cs", "4c", 0.1323, 0.25, 0.6059], ["Cu", "4c", 0.2308, 0.25, 0.9189], ["Cl", "4c", 0.0031, 0.25, 0.8787], ["Cl", "4c", 0.3491, 0.25, 0.077], ["Cl", "8d", 0.2067, 0.0167, 0.357]], "relaxed_in": "r²SCAN+rVV10", "starting_structure": "a measured one from the Crystallography Open Database"}, "notes_on_the_results": {"notes": ["Thermal expansion, quasi-harmonic to first order, in the DFT code with r²SCAN+rVV10. The phonons are frozen waves at 4 special wavevectors, in supercells of up to 56 atoms, with the crystal pulled and pushed by up to 0.8%. As a check, a set that samples the zone more coarsely (2 special wavevectors, in supercells of up to 56 atoms) gives a mean coefficient of 41.4 × 10⁻⁶/K and a mean Grüneisen parameter of 1.60. Both sets were chosen from the lattice alone, since none of the learned potentials could guide the choice.", "At 300 K the mean linear coefficient is 41.8 × 10⁻⁶/K. The mean coefficient is 37.2 at 100 K, 40.9 at 200 K and 42.2 at 400 K. By 500 K its mean length has changed by over 1.7%, beyond which this first-order theory isn't trusted. At face value, and if the crystal stays solid, it gives 42.3 at 500 K, 42.5 at 700 K, 42.6 at 1000 K, 42.6 at 1300 K and an average of 42.4 from 300 to 1000 K, which isn't counted as a result. The modes and the stiffness are kept as at 0 K, so a real crystal's coefficient usually rises further when hot.", "At 300 K the coefficient is the mean Grüneisen parameter, 1.62, times the heat capacity, 1.25 J/(K cm³), over three times the bulk modulus, 16.1 GPa by Reuss's bound, all at the volume that zero-point motion gives at 0 K. The first two multiply to the thermal pressure coefficient, by which the pressure rises at fixed volume: 2.02 MPa/K. The full quasi-harmonic approximation, which lets the crystal soften as it swells, gives 63.0 × 10⁻⁶/K, which differs by over 15%, and so isn't counted as a result. In our test on alkali halides it was, in PBEsol, 30 to 60% above measurement, and in r²SCAN 10 to 25%, while the first-order value was within 10% in both. Here the full approximation takes each frequency as a straight line in the strain. In our test on seven cubic crystals, a fifth to a third of its rise over the first-order value came from that simplification.", "The lowest third of the modes, at 42 cm⁻¹ on average and with 62% of their kinetic energy on Cs, have a Grüneisen parameter of 2.32, and add 20.7 × 10⁻⁶/K to the mean coefficient. For the middle third (91 cm⁻¹, 62% on Cl) those are 1.85 and 16.3, and for the highest (223 cm⁻¹, 79% on Cl) 0.59 and 4.7. In the coarser set of wavevectors the parameters differ from these by up to 0.09, and the frequencies by up to 2%. No mode at these wavevectors has a negative Grüneisen parameter.", "Zero-point motion changes the static crystal's volume by +0.74%, and warming to 300 K by a further +3.21%, which makes 32.82 Å³ per atom. That takes the bulk modulus from the static crystal's 16.8 GPa to 13.5. The heat capacity at 300 K is 24.0 J/(K·mol of atoms) at constant volume, and 25.4 at constant pressure.", "The calculated modes' frequencies follow, in cm⁻¹ at the volume of 0 K, with each one's Grüneisen parameter under an even pressure in brackets. At q = (0, 0, 1/2), which stands for 25.0% of the zone: 13 (1.71), 13 (1.72), 19 (1.32), 19 (1.33), 2 × 28 (2.97), 2 × 34 (2.83), 37 (2.81), 37 (2.80), 37 (2.66), 37 (2.67), 39 (1.92), 39 (1.93), 2 × 45 (1.26), 2 × 46 (2.49), 49 (1.88), 49 (1.89), 2 × 50 (2.54), 2 × 51 (1.81), 2 × 54 (2.72), 2 × 55 (1.96), 2 × 60 (3.16), 62 (1.78), 62 (1.79), 2 × 74 (2.14), 2 × 76 (1.90), 4 × 79 (1.99), 2 × 86 (1.83), 2 × 89 (1.27), 2 × 95 (2.33), 2 × 98 (2.49), 2 × 111 (1.67), 2 × 114 (1.92), 2 × 122 (0.85), 2 × 132 (0.35), 2 × 133 (1.05), 2 × 134 (0.39), 2 × 136 (0.50), 2 × 139 (0.68), 2 × 147 (0.62), 2 × 151 (0.59), 2 × 244 (0.66), 2 × 251 (0.57), 2 × 283 (0.48), 295 (0.54), 295 (0.55), 2 × 296 (0.68), 2 × 299 (0.70), 301 (0.51), 301 (0.52), 2 × 302 (0.52). At q = (1/2, 0, 1/2), which stands for 25.0% of the zone: 2 × 21 (1.32), 2 × 23 (3.01), 2 × 31 (2.43), 2 × 32 (2.68), 2 × 36 (2.63), 2 × 36 (3.35), 2 × 45 (2.78), 2 × 48 (2.36), 2 × 48 (1.45), 48 (2.97), 48 (2.96), 2 × 51 (1.49), 2 × 54 (1.80), 2 × 55 (3.47), 2 × 55 (1.80), 2 × 57 (2.85), 2 × 61 (2.22), 2 × 71 (1.52), 2 × 76 (1.61), 2 × 78 (1.91), 2 × 79 (2.05), 85 (1.29), 85 (1.30), 2 × 86 (1.75), 2 × 94 (2.43), 97 (2.45), 97 (2.46), 2 × 109 (1.51), 2 × 116 (1.92), 2 × 125 (1.11), 2 × 129 (0.77), 2 × 132 (0.31), 2 × 134 (0.48), 136 (0.46), 137 (0.46), 2 × 139 (0.67), 2 × 148 (0.63), 2 × 150 (0.75), 2 × 246 (0.69), 2 × 251 (0.59), 288 (0.54), 288 (0.55), 2 × 290 (0.46), 297 (0.68), 297 (0.69), 2 × 299 (0.69), 301 (0.51), 3 × 302 (0.52). At q = (0, 1/2, 1/2), which stands for 25.0% of the zone: 26 (2.11), 26 (2.12), 2 × 29 (3.23), 30 (2.45), 30 (2.48), 32 (3.08), 32 (3.06), 2 × 36 (3.14), 2 × 38 (2.64), 2 × 44 (1.73), 2 × 44 (1.41), 2 × 48 (1.63), 2 × 48 (1.62), 2 × 53 (2.08), 2 × 57 (1.50), 2 × 58 (2.30), 2 × 59 (2.80), 2 × 66 (2.29), 2 × 70 (2.52), 2 × 72 (2.16), 2 × 73 (2.23), 2 × 78 (1.98), 2 × 81 (2.21), 2 × 93 (2.06), 2 × 95 (2.34), 2 × 96 (1.82), 2 × 100 (2.11), 104 (1.65), 104 (1.62), 105 (1.07), 105 (1.11), 2 × 120 (1.31), 2 × 120 (1.19), 4 × 139 (0.59), 2 × 141 (0.63), 143 (0.57), 144 (0.57), 2 × 146 (0.52), 151 (0.58), 151 (0.59), 2 × 241 (0.68), 2 × 243 (0.67), 2 × 282 (0.46), 2 × 283 (0.44), 291 (0.59), 291 (0.60), 2 × 293 (0.59), 2 × 318 (0.62), 2 × 326 (0.59). At q = (1/2, 1/2, 1/2), which stands for 25.0% of the zone: 31 (3.39), 3 × 31 (3.38), 2 × 37 (2.25), 2 × 37 (2.26), 3 × 40 (2.46), 40 (2.45), 4 × 42 (2.31), 4 × 47 (1.58), 2 × 54 (2.41), 2 × 54 (2.40), 4 × 60 (2.29), 4 × 67 (2.21), 2 × 72 (2.04), 72 (2.05), 72 (2.04), 3 × 78 (1.85), 79 (1.85), 4 × 93 (2.23), 4 × 97 (2.03), 4 × 106 (1.48), 2 × 121 (1.16), 2 × 121 (1.17), 3 × 140 (0.67), 140 (0.66), 2 × 141 (0.45), 2 × 141 (0.46), 4 × 148 (0.63), 4 × 243 (0.69), 4 × 283 (0.45), 4 × 292 (0.59), 321 (0.60), 322 (0.60), 2 × 322 (0.61). Here q is in the reciprocal axes of the conventional cell.", "In DFT the crystal is stable at the wavevectors that were calculated, at the volume that it has at rest. But in the learned potential PET-OMat, which relaxes the structure in place of DFT, the crystal has modes that are very soft or change very steeply with strain. If it has a very soft mode after all, DFT's wavevectors miss what that adds. Left out are defects, melting and other changes of phase, and any anharmonicity beyond the modes' shift with strain. The spins keep their order at 0 K, so what its loss does to the volume, which makes Invar and other magnets shrink, is left out too."], "on_the_method": {"caveats": ["The full quasi-harmonic approximation, which lets the crystal soften as it swells and here, as a simplification, takes each frequency as a straight line in the strain, gives 63.0 × 10⁻⁶/K, which differs by over 15%, and so isn't counted as a result. In our test on alkali halides it was, in PBEsol, 30 to 60% above measurement, and in r²SCAN 10 to 25%, while the first-order value was within 10% in both.", "Its ground state is ferrimagnetic by opposed spins, unequal in size or number, on sites that are all alike in the starting structure."]}}, "run_times": {"this_calculation": ["The learned potential PET-OMat, relaxation, and quasi-harmonic phonons in supercells (28-atom unit cell): 2.8 min on 4 vCPUs (AMD EPYC).", "r²SCAN+rVV10 single point, 488 runs (spin-polarised): from 53 s (28 atoms, 72 k-points) to 22 min (56 atoms, 48 k-points) on 16 vCPUs, summing to 32 h.", "Together these used 508 vCPU-hours."]}}